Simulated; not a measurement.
{"formula": "Ba4FeIr2O10", "space_group": "Cmc2_1", "property": "magnetic moments under pressure", "method": {"name": "r²SCAN+U (U = 2.5 eV on Fe), from cells of slightly less and more volume with the shape and atoms relaxed, at 0 K", "program": "dft", "known_error": "In our tests of r²SCAN on three strongly magnetic metals, the net moment's fall with pressure was within 12% of the measured one in two of them, but three times too small in YFe₂, and in 29 crystals whose d ln m/d ln V was 1 or more, another meta-GGA found no magnetic order in half, and typically differed by a factor of two in the rest."}, "notes": ["The values leave out spin–orbit coupling.", "The remaining notes are on the crystal's structure and ground state.", "r²SCAN+U can choose the wrong magnetic order, or give one to a crystal that really has none."], "caution": "Some of these results are doubtful; see the notes after them.", "values": {"log_moment_slope_with_log_volume": 0.02, "hydrostatic_bulk_modulus_GPa": 105}, "structure": {"cell": {"a": 5.795, "b": 13.365, "c": 13.094}, "sites": [["Ba", "4a", 0, 0.0067, 0], ["Ba", "4a", 0, 0.2133, 0.2405], ["Ba", "4a", 0, 0.2833, 0.522], ["Ba", "4a", 0, 0.4878, 0.7678], ["Fe", "4a", 0, 0.3892, 0.0393], ["Ir", "4a", 0, 0.1292, 0.7371], ["Ir", "4a", 0, 0.2465, 0.8853], ["O", "4a", 0, 0.0157, 0.2292], ["O", "4a", 0, 0.2091, 0.0309], ["O", "4a", 0, 0.2852, 0.734], ["O", "4a", 0, 0.4731, 0.5476], ["O", "8b", 0.2228, 0.3547, 0.9174], ["O", "8b", 0.2318, 0.1356, 0.8522], ["O", "8b", 0.243, 0.1342, 0.6341]], "relaxed_in": "r²SCAN+U (U = 2.5 eV on Fe)", "starting_structure": "a guess, made by putting other elements into another crystal's structure, and relaxing or resizing it with learned potentials"}, "ground_state": {"method": "r²SCAN+U", "program": "dft", "energy_above_hull_meV_per_atom": 0, "magnetic_order": "ferromagnetic", "kind_of_order_is_decided_in_this_method": false}, "notes_on_the_results": {"notes": ["With 2% less and more volume (steps of 0.02 in ln V), and the shape and atoms relaxed, in the same magnetic order, the pressure changes by +2.20 and −1.99 GPa, which is a bulk modulus of 105 GPa. Each 1% of volume changes a by 0.34%, b by 0.28% and c by 0.38%.", "The integral of the spin density's size, which is 0.36 μB per atom, changes by −0.03% when squeezed and by +0.04% when stretched, so d ln m/d ln V is 0.02. The net moment doesn't change.", "Its elastic constants didn't settle whether the structure is mechanically stable, and these results are for it with its symmetry kept.", "The remaining notes are on the crystal's structure and ground state.", "The magnetic order is undecided, since the lowest states are too close to rank with confidence.", "The crystal comes out as a metal with its U, which suits insulators: a U favours moments, and an order of charges or orbitals that would open a gap can be missed.", "Spin–orbit coupling takes the ground state's density of states at the Fermi level from 0.23 to 0.37 per eV per atom."]}, "run_times": {"this_property": ["r²SCAN+U relaxation in a fixed cell, 6 runs (34 atoms, 180 k-points, spin-polarised): from 3.0 min (4 steps) to 5.1 min (5 steps) on 16 vCPUs, summing to 25 min."]}}